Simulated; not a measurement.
{"step": "Ir(acac)3* → Ir(acac)2* + acac*", "abbreviations": {"acac": "acetylacetonate, C5H7O2"}, "face": "Ir(111)", "about": "Part of a network of reactions for the thermal atomic layer deposition of Ir on itself. The slab was cut from the crystal at rev-vdW-DF2's lattice (a = 3.859 Å), and is 11.1 Å thick, with its lowest 67% of atoms held. In rev-vdW-DF2's tests of this slab with Cl, CO and an adatom, a finer k-mesh than the energies' moved an energy of adsorption by up to 0.02 eV (1.0%), a wider cell (where the site was the same) by 0.05 eV (2.3%), and more held layers by 0.06 eV (2.9%), where the percentages are of those energies' mean size.", "method": "Plane-wave PAW DFT in our DFT code. rev-vdW-DF2 made the structures and vibrations, from starts that learned potentials proposed, and r²SCAN+rVV10, optB88-vdW and RPBE are single points on those structures. optB88-vdW is close kin to rev-vdW-DF2, so their agreement shows little, and RPBE has no dispersion, so it binds large fragments too weakly. A star marks what is adsorbed. Each fragment is alone in its cell on a clean face, where a film that grows is crowded and rough. Energies are electronic, with no zero-point energy unless they say so. The slab is Ir150, with its lowest 100 atoms held, in a cell of 1.61 nm² by 32.5 Å, with a dipole correction. Its k-mesh is 2×2 shifted for structures and 3×3 shifted for energies, which are extrapolated from a Gaussian smearing of 0.2 eV. Each energy had a search for lower electronic states. rev-vdW-DF2's also tested for a magnet, and the other methods have spin only where it found one. Wavenumbers are with the slab held still, so by the reduced mass the stretch of a bond to one of its atoms is too low, by up to about half where that atom is much the lighter. Reactants and products are each at their lowest found, and apart, from runs that aren't among those timed here. For a metal complex that any cycle doses, a whole silane, H2, O2, O3 and N2O, that is only among the forms in which it lands from the gas. Free molecules and solids were relaxed in rev-vdW-DF2 too, in cells and meshes of their own, and each method has one cutoff for them and the slab. Atoms count as bonded within 1.22 times the sum of their covalent radii plus 0.1 Å, and hollows of different stacking aren't told apart.", "search": "The learned potential PET-MAD began 64 scans, and refined the lowest. Another learned potential climbed from 32 copies of the lowest tops. A second search began from a low pose of Ir(acac)3* that DFT had relaxed. DFT tried 2 of the lowest paths, and a lower one may exist. Moves between sites and conformers are taken to be faster than the step. One calculator jumped between all these structures, which is the likely cause of any warning on its trajectory's energy.", "known_errors": ["Against 15 barriers of small molecules on Ru, Rh, Ir and NiAl, derived from measurements (three are those of functionals that match molecular beams, one of them RPBE), the mean absolute error was 0.41 eV (46% of the mean size) in rev-vdW-DF2, 0.50 (55%) in r²SCAN+rVV10, 0.35 (39%) in optB88-vdW and 0.16 (18%) in RPBE. On average rev-vdW-DF2 put the 7 from the gas 0.56 eV (77%) too low, the 5 splittings on the surface 0.29 eV (31%) too low and the 3 recombinations 0.28 eV (22%) too high. In rev-vdW-DF2, 29 differences between them of over 0.2 eV (0.87 on average) were 58% off, and 86% had the right sign. So rev-vdW-DF2 missed our pass mark (0.2 eV and 25%, with differences under 50% off and 85% right in sign). RPBE met it. Trends between faces are barely tested. No measured case had a halogen, a precursor or a large ligand, or was on Mo or a silicide.", "In all 26 whole reactions that were checked against tabulated enthalpies (of metal halides, carbonyls and RuO₄), all four methods put the way from the gaseous precursor to the film too far uphill, by a mean 1.6 to 1.9 eV a molecule (47% to 57% of the mean size). Their spread doesn't show this error, and how it's shared among the steps is unknown.", "A random 162 steps were searched again on PET-MAD alone, about three times as hard and from another seed. In rev-vdW-DF2 its top was over 0.1 eV lower (about 14% of a typical barrier) in 24, and that much higher in 11. Only 10 of the lower ones were converged saddles that lead to the products, and those were at most 0.5 eV lower.", "As a test of the program alone, VASP made r²SCAN+rVV10 single points on the same structures for 1099 steps of smaller fragments without spin. Its barriers differed from our DFT code's by a mean 0.004 eV (0.6% of their mean size), and by at most 0.03."], "outcome": "The top is a saddle that was converged on DFT's forces, with a negative curvature along its mode. DFT relaxations from its two sides gave the structures before and after it. Those could stop at 0.05 eV/Å, so either may be a shelf and no true minimum. It's the highest point of a path of several stages, not all of which DFT followed. The reactants are still whole on both sides of this saddle, so it only changes how they're bound. A further search went on from there towards the products, and its top lies 0.86 eV lower in rev-vdW-DF2.", "top_above_the_reactants_eV": {"rev-vdW-DF2": 1.4, "r²SCAN+rVV10": 1.53, "optB88-vdW": 1.24, "RPBE": 1.28, "range": "0.29 eV, 21% of their mean size (0.29 eV without RPBE)"}, "top_above_the_free_molecule_eV": {"rev-vdW-DF2": -0.82, "r²SCAN+rVV10": -1.52, "optB88-vdW": -0.98, "RPBE": 2.8, "range": "4.32 eV, 282% of their mean size (0.70 eV without RPBE)", "signs": "differ, but only by RPBE's"}, "reaction_energy_eV": {"rev-vdW-DF2": -1.01, "r²SCAN+rVV10": -1.14, "optB88-vdW": -0.99, "RPBE": -0.46, "range": "0.68 eV, 76% of their mean size (0.15 eV without RPBE)", "signs": "agree"}, "rates": {"about": "By transition-state theory, at kT/h over the highest in free energy of the top and the two sides, with no tunnelling, diffusion or count of equivalent paths. Where two fragments meet, a constant is per site, and is to be multiplied by both coverages. The adsorbate's atoms vibrate harmonically on a rigid slab, with imaginary modes and those under 50 cm⁻¹ raised to that, which understates the entropy of what is loosely bound.", "°C": [200, 300, 400], "forward": {"rev-vdW-DF2_zero_point_change_to_the_top_eV": -0.01, "rev-vdW-DF2_prefactor_over_the_top_at_300_°C_per_s": "7.9e+13", "log10_rate_constant_per_s": {"rev-vdW-DF2": [-1.0, 1.7, 3.5], "r²SCAN+rVV10": [-2.4, 0.5, 2.6], "optB88-vdW": [0.7, 3.1, 4.7], "RPBE": [0.4, 2.8, 4.5], "range": [3.1, 2.6, 2.1], "range_without_RPBE": [3.1, 2.6, 2.1]}}, "backward": {"rev-vdW-DF2_zero_point_change_to_the_top_eV": 0.01, "rev-vdW-DF2_prefactor_over_the_top_at_300_°C_per_s": "5.8e+13", "log10_rate_constant_per_s": {"rev-vdW-DF2": [-12.0, -7.5, -4.3], "r²SCAN+rVV10": [-14.8, -9.8, -6.3], "optB88-vdW": [-10.1, -5.9, -3.0], "RPBE": [-4.9, -1.6, 0.7], "range": [9.9, 8.2, 7.0], "range_without_RPBE": [4.7, 3.9, 3.3]}}, "from_the_gas": {"about": "Of an ideal gas that is trapped at every collision, and then either leaves or takes this step, on 15 sites a nm².", "collisions_per_site_and_s_at_10_Pa": [3600.0, 3300.0, 3100.0], "log10_chance_per_collision": {"rev-vdW-DF2": [-0.2, -1.3, -2.4], "r²SCAN+rVV10": [0.0, 0.0, 0.0], "optB88-vdW": [0.0, -0.3, -1.2], "RPBE": [-38.4, -33.2, -29.5], "range": [38.4, 33.2, 29.5], "range_without_RPBE": [0.2, 1.3, 2.4]}}}, "in_rev-vdW-DF2": {"apart": {"Ir(acac)3*": "C to 1 Ir (×4); O to 1 Ir (×2)", "Ir(acac)2*": "Ir to 1 Ir; C to 1 Ir (×2)", "acac*": "O to 1 Ir (×2); C to 1 Ir (×2)"}, "along_the_path": {"before": {"eV_against_the_top_on_the_structures_mesh": -0.72, "parting_Ir1–O29_Å": 2.05, "bonded": "C to 1 Ir (×3); O to 1 Ir"}, "top": {"eV_against_the_top_on_the_structures_mesh": 0.0, "parting_Ir1–O29_Å": 2.05, "bonded": "C to 1 Ir (×3); O to 1 Ir"}, "after": {"eV_against_the_top_on_the_structures_mesh": -1.04, "parting_Ir1–O29_Å": 2.1, "bonded": "Ir to 1 Ir; C to 1 Ir (×4); O to 1 Ir"}}, "at_the_top": {"bonds_to_the_slab_Å": {"C8–Ir(s)": [2.31], "C20–Ir(s)": [2.15], "O21–Ir(s)": [2.02], "C22–Ir(s)": [2.18]}, "own_bonds_Å": {"C2–C6": 1.5, "Ir1–O7": 2.05, "C6–O7": 1.26, "C6–C8": 1.46, "C8–C10": 1.46, "C10–C11": 1.5, "Ir1–O15": 2.01, "C10–O15": 1.27, "C16–C20": 1.52, "C20–O21": 1.4, "C20–C22": 1.51, "C22–C24": 1.45, "C24–C25": 1.51, "Ir1–O29": 2.05, "C24–O29": 1.27, "C30–C34": 1.5, "Ir1–O35": 2.02, "C34–O35": 1.29, "C34–C36": 1.41, "C36–C38": 1.39, "C38–C39": 1.5, "Ir1–O43": 1.99, "C38–O43": 1.29}, "bader_charge_e": -0.02, "bader_charges_e": {"Ir1": 1.43, "C2": -0.0, "C6": 0.81, "O7": -1.04, "C8": -0.11, "C10": 0.77, "C11": 0.01, "O15": -1.05, "C16": 0.02, "C20": 0.43, "O21": -0.95, "C22": -0.1, "C24": 0.79, "C25": 0.01, "O29": -1.09, "C30": 0.0, "C34": 0.74, "O35": -1.05, "C36": -0.03, "C38": 0.69, "C39": 0.03, "O43": -1.0}, "work_function_eV": {"clean": 5.75, "with_it": 3.88}, "d_band_centre_of_the_bonded_atoms_when_clean_eV": -2.13, "largest_move_of_a_slab_atom_Å": 0.18, "wavenumbers_cm-1": "87i 47i 28 34 45 54 60 68 71 82 108 116 128 139 144 154 163 173 176 194 201 202 218 224 235 245 255 265 266 278 285 294 299 305 310 369 404 421 435 461 464 469 500 533 551 591 605 624 630 636 646 660 686 694 774 807 832 845 900 919 927 943 948 956 968 989 993 996 997 1012 1012 1013 1014 1016 1016 1072 1142 1164 1168 1189 1213 1257 1325 1329 1331 1333 1336 1336 1350 1362 1383 1385 1394 1399 1402 1409 1409 1413 1414 1414 1420 1425 1441 1467 1487 1502 1523 1532 2878 2900 2902 2908 2911 2936 2944 2960 2985 2991 2994 2995 3000 3015 3024 3032 3035 3045 3054 3057 3114", "structure_Å": "Ir1 0.00 0.00 3.33; C2 -1.89 -3.85 3.55; H3 -1.41 -4.83 3.74; H4 -2.52 -3.98 2.65; H5 -2.53 -3.56 4.40; C6 -0.88 -2.79 3.27; O7 -1.07 -1.67 3.84; C8 0.28 -3.10 2.45; H9 0.42 -4.19 2.40; C10 1.52 -2.44 2.87; C11 2.73 -3.26 3.21; H12 3.65 -2.69 3.07; H13 2.64 -3.51 4.29; H14 2.78 -4.20 2.64; O15 1.59 -1.22 3.19; C16 -4.11 -0.72 3.14; H17 -5.13 -0.31 3.18; H18 -4.19 -1.80 2.96; H19 -3.61 -0.56 4.11; C20 -3.31 -0.05 2.04; O21 -2.04 -0.60 1.92; C22 -3.23 1.46 2.15; H23 -4.23 1.90 2.30; C24 -2.32 2.06 3.10; C25 -2.58 3.48 3.54; H26 -2.72 3.49 4.63; H27 -1.70 4.10 3.31; H28 -3.45 3.91 3.03; O29 -1.34 1.51 3.70; C30 2.42 3.54 3.39; H31 3.28 3.25 2.76; H32 1.76 4.14 2.74; H33 2.77 4.16 4.23; C34 1.69 2.32 3.86; O35 1.13 1.63 2.93; C36 1.70 2.02 5.24; H37 2.24 2.71 5.88; C38 1.11 0.92 5.86; C39 1.25 0.71 7.34; H40 0.26 0.66 7.81; H41 1.75 -0.26 7.52; H42 1.84 1.51 7.81; O43 0.40 0.01 5.28; Ir(s) 0.02 -2.77 0.18; Ir(s) -4.11 -0.37 0.07; Ir(s) -1.35 -0.38 0.03; Ir(s) -2.74 2.04 0.10"}}, "notes": ["Ir(acac)3* is taken as it lands from the gas, with no full bond from its Ir to the slab. A form with one may be much lower, and may be the one in which it lands on another face.", "Whatever has over nine atoms other than H is in a wider cell than the rest. Each energy is taken against its own cell's clean slab.", "In RPBE the reactant lies above the free molecule at this structure, so that method's rates here mean little."], "run_times": ["a search for a fragment's poses with the learned potential PET-MAD (193 atoms): 1,381 s on 16 vCPUs (AMD EPYC).", "a search for a step's saddles with the learned potential PET-MAD, 3 runs (193 atoms): 3,938 to 7,979 s each on 16 vCPUs (AMD EPYC).", "rev-vdW-DF2 search for a saddle and its ends in our DFT code, with the learned potential PET-MAD choosing the steps, 2 runs (193 atoms): 4,457 to 31,404 s each on 16 vCPUs (AMD EPYC).", "rev-vdW-DF2 relaxation of a slab in our DFT code (150 atoms): 177 s on 16 vCPUs (AMD EPYC).", "a run of our DFT code that needed more memory, 3 runs (150 to 193 atoms): 257 to 6,425 s each on 16 vCPUs (AMD EPYC).", "rev-vdW-DF2 single point on a slab in our DFT code, with a search for lower electronic states, 2 runs (150 to 193 atoms): 979 to 1,239 s each on 32 vCPUs (AMD EPYC).", "r²SCAN+rVV10 single point on a slab in our DFT code, with a search for lower electronic states, 2 runs (150 to 193 atoms): 796 to 1,076 s each on 16 vCPUs (AMD EPYC).", "optB88-vdW single point on a slab in our DFT code, with a search for lower electronic states, 2 runs (150 to 193 atoms): 234 to 441 s each on 16 vCPUs (AMD EPYC).", "RPBE single point on a slab in our DFT code, with a search for lower electronic states, 2 runs (150 to 193 atoms): 158 to 379 s each on 16 vCPUs (AMD EPYC).", "rev-vdW-DF2 single point on a slab in our DFT code, with a search for lower electronic states (150 atoms): 92 s on 16 vCPUs (AMD EPYC).", "searches for saddles and their ends with a learned potential, and not DFT (193 atoms): 37 s on one shared H100.", "rev-vdW-DF2 search for a saddle and its ends in our DFT code, with the learned potential PET-MAD choosing the steps (193 atoms): 11,525 s on 32 vCPUs (Intel Xeon).", "rev-vdW-DF2 force constants of an adsorbate by finite differences in our DFT code, 8 runs (193 atoms): 2,555 to 3,137 s each on 16 vCPUs (AMD EPYC)."]}